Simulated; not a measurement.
{"formula": "MgV2(PO4)2(OH)2", "space_group": "P-1", "property": "electric field gradients and quadrupole couplings", "method": {"name": "r²SCAN+U (U = 1 eV on V)", "program": "dft", "known_error": "In our tests on 74 crystals, none a known magnet or with a U, 83 quadrupole couplings lay typically 10% from the measured ones, but small ones can be far off, and in four salts with nearly degenerate d orbitals Fe's Mössbauer splittings were mostly 1.6 to 3 times too large."}, "notes": ["The gradients are for atoms at rest. Vzz is the tensor's principal value of largest size. A coupling is the size of eQVzz/h, for the isotope's tabulated quadrupole moment Q (Stone, IAEA, INDC(NDS)-0833, 2021). A site's number counts its element's sites in the structure's order.", "The gradients are those of the magnetic state, whose order, uneven filling of the orbitals or slight distortion can give a site a gradient or an asymmetry that the structure's symmetry forbids. Where it makes a site's atoms differ, the largest is given. An NQR line leaves out the hyperfine field of that order, which would split it.", "Our tests had no ²H. Where water or a CH₃, NH₃ or NH₄ group turns, a measured coupling is an average, and can be far smaller.", "The remaining notes are on the crystal's structure and ground state.", "In our tests on oxides, the gap in r²SCAN with a U missed measured ones by 0.5 eV on average, and was about as often too wide as too narrow.", "r²SCAN+U can choose the wrong magnetic order, or give one to a crystal that really has none."], "caution": "Some of these results are doubtful; see the notes after them.", "values": {"sites": {"Mg": {"Vzz_1e21_V_per_m2": -0.77, "asymmetry": 0.81, "isotope": "25Mg", "quadrupole_coupling_size_MHz": 3.69, "highest_NQR_line_MHz": 1.01}, "V1": {"Vzz_1e21_V_per_m2": -8.06, "asymmetry": 0.92, "Vzz_axis": "at 62° to its shortest bond (to O)", "isotope": "51V", "quadrupole_coupling_size_MHz": 10.1, "highest_NQR_line_MHz": 1.97}, "V2": {"Vzz_1e21_V_per_m2": -8.5, "asymmetry": 0.38, "Vzz_axis": "at 71° to its shortest bond (to O)", "isotope": "51V", "quadrupole_coupling_size_MHz": 10.7, "highest_NQR_line_MHz": 2.26}, "H": {"Vzz_1e21_V_per_m2": 3.76, "asymmetry": 0.06, "isotope": "2H", "quadrupole_coupling_size_MHz": 0.26, "highest_NQR_line_MHz": 0.199}, "P": {"Vzz_1e21_V_per_m2": -2.25, "asymmetry": 0.42}, "O1": {"Vzz_1e21_V_per_m2": 9.69, "asymmetry": 0.55, "isotope": "17O", "quadrupole_coupling_size_MHz": 6.0, "highest_NQR_line_MHz": 1.71}, "O2": {"Vzz_1e21_V_per_m2": 9.49, "asymmetry": 0.3, "isotope": "17O", "quadrupole_coupling_size_MHz": 5.88, "highest_NQR_line_MHz": 1.73}, "O3": {"Vzz_1e21_V_per_m2": 9.42, "asymmetry": 0.25, "isotope": "17O", "quadrupole_coupling_size_MHz": 5.83, "highest_NQR_line_MHz": 1.73}, "O4": {"Vzz_1e21_V_per_m2": 9.53, "asymmetry": 0.26, "isotope": "17O", "quadrupole_coupling_size_MHz": 5.9, "highest_NQR_line_MHz": 1.75}, "O5": {"Vzz_1e21_V_per_m2": 9.82, "asymmetry": 0.08, "isotope": "17O", "quadrupole_coupling_size_MHz": 6.08, "highest_NQR_line_MHz": 1.82}}}, "structure": {"cell": {"a": 5.155, "b": 5.377, "c": 7.276, "alpha": 110.49, "beta": 108.04, "gamma": 92.38}, "sites": [["Mg", "1a", 0, 0, 0], ["V", "1c", 0, 0.5, 0], ["V", "1f", 0.5, 0, 0.5], ["H", "2i", 0.0149, 0.1274, 0.6898], ["P", "2i", 0.3867, 0.601, 0.746], ["O", "2i", 0.1251, 0.8656, 0.2447], ["O", "2i", 0.2005, 0.6903, 0.8811], ["O", "2i", 0.3076, 0.3164, 0.1033], ["O", "2i", 0.3176, 0.2943, 0.6368], ["O", "2i", 0.3407, 0.7522, 0.6007]], "relaxed_in": "r²SCAN+U (U = 1 eV on V)", "starting_structure": "a calculated one from the Materials Project"}, "ground_state": {"method": "r²SCAN+U", "program": "dft", "energy_above_hull_meV_per_atom": 0, "magnetic_order": "antiferromagnetic", "kind_of_order_is_decided_in_this_method": false}, "notes_on_the_results": {"notes": ["By Löwdin's projections, V1's d orbitals hold 3.23 electrons, and dxy + dx²−y² − (dxz + dyz)/2 − dz² is −0.48, with z along the axis of Vzz; V2's d orbitals hold 3.14 electrons, and dxy + dx²−y² − (dxz + dyz)/2 − dz² is −0.68, with z along the axis of Vzz. These counts move charge from anions to cations, so they compare only between sites with like neighbours, and to about 0.03 electron. A positive imbalance makes Vzz more positive, but uneven p orbitals, which aren't counted, often outweigh it.", "Where the asymmetry is near 1, Vzz's sign and axis say little.", "The remaining notes are on the crystal's structure and ground state.", "Learned potentials relaxed some other structures of this formula and put them higher, and DFT didn't calculate them, so one may still be lower.", "The magnetic order is undecided, since the lowest states are too close to rank with confidence.", "The gap depends on the order: in r²SCAN+U and on the same k-points, another state, with a net moment of 4.0 μB per formula unit, has a gap that is 0.21 eV narrower.", "The electrons with a U may settle in several states, and this is the lowest that a search found in this cell."]}, "run_times": {"this_property": ["r²SCAN+U single point with electric field gradients (34 atoms, 120 k-points, spin-polarised): 59 s on 16 vCPUs (Intel Xeon).", "r²SCAN+U single point (34 atoms, 120 k-points, spin-polarised): 1.8 min on 16 vCPUs (Intel Xeon).", "Together these used 45 vCPU-minutes."]}}